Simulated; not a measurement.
{"formula": "Ac3As2Se", "space_group": "Immm", "property": "orbital make-up of the electronic states", "method": {"name": "r²SCAN+rVV10, with Löwdin's projections of the states", "program": "our DFT code", "known_error": "In our tests on 61 crystals, our DFT code and VASP agreed within 0.05 eV on a centre and 1 point on a share nine times in ten, but another choice of orbitals often changes a share by 10 to 60% of itself, and typically moves a centre by 0.1 eV, or by 0.3 for an early metal's d and 0.7 for a metal's p."}, "notes": ["Our DFT code projects the states on free atoms' orbitals, made orthogonal by Löwdin's method, and our own script averages over energy, so counts and shares are approximate.", "A shell's centre is the mean energy of the middle 80% of its filled states, over all its element's atoms, and its marks are the means around their 10% and 90% points. Its count includes its share of the bonds, so a formally empty shell has one too.", "Energies are from the Fermi level, and states are counted down to −12 eV, or −17 for Ac 6d, As 4s, As 4p and Se 4p. A shell may have gaps between its marks, so its centre is a mean and needn't be a level. Weight in a distant band can pull a mark far out, and the centre too.", "Densities of states are of both spins, and are converged to about 5%, except beside narrow peaks and in dips. Those at the Fermi level are averaged over about 0.1 eV, so beside a steep edge they take in its tail.", "The rest of the states lies in shells that aren't named, such as most elements' outer s, or in no orbital, as between the atoms. Most metals' empty p shells aren't projected on, so their neighbours' counts and shares take in part of that weight.", "The d shell of Ac is wide enough to take in part of the neighbours' states, so its weight in the filled states and at the Fermi level can be too high.", "The f shell of Ac is empty in the free atom, so its count is mixed in from other states, and its weight in the filled states and at the Fermi level depends much on the projection.", "These states are calculated without spin–orbit coupling, which would split Se 4p."], "values": {"filled_shells": {"Ac 6d": {"electrons_per_atom": 2.0, "centre_eV": null, "lower_mark_eV": null, "upper_mark_eV": -0.8}, "Ac 5f": {"electrons_per_atom": 0.4, "centre_eV": -3.33, "lower_mark_eV": -9.0, "upper_mark_eV": -1.4}, "As 4s": {"electrons_per_atom": 1.5, "centre_eV": -10.48, "lower_mark_eV": -12.2, "upper_mark_eV": -10.2}, "As 4p": {"electrons_per_atom": 3.8, "centre_eV": -2.57, "lower_mark_eV": -4.8, "upper_mark_eV": -1.9}, "Se 4p": {"electrons_per_atom": 4.5, "centre_eV": -4.24, "lower_mark_eV": -4.9, "upper_mark_eV": -3.2}}, "states_at_the_fermi_level_per_eV_per_atom": 0.29, "mean_states_per_eV_per_atom_in_ranges_from_the_fermi_level": {"−1.5 to 0 eV": 0.11, "−0.3 to 0 eV": 0.25, "0 to 0.3 eV": 0.33, "0 to 1.5 eV": 0.49}, "shares_at_the_fermi_level_percent": {"Ac 6d": 77, "Ac 5f": 11, "As 4p": 7, "Se 4p": 2, "the rest": 3}, "states_at_the_fermi_level_per_eV_per_atom_of_its_element": {"Ac 6d": 0.44, "Ac 5f": 0.061, "As 4s": 0.001, "As 4p": 0.06, "Se 4p": 0.036}}, "structure": {"cell": {"a": 4.509, "b": 6.365, "c": 13.529}, "sites": [["Ac", "2a", 0, 0, 0], ["Ac", "4i", 0, 0, 0.3284], ["As", "4j", 0.5, 0, 0.1654], ["Se", "2d", 0.5, 0, 0.5]], "relaxed_in": "r²SCAN+rVV10", "starting_structure": "a calculated one from the Alexandria database"}, "ground_state": {"method": "r²SCAN+rVV10", "program": "our DFT code", "energy_above_hull_meV_per_atom": 0, "magnetic_order": "none"}, "notes_on_the_results": {"notes": ["Part of Ac 6d lies far down, among the s bands, which pull its lower mark down to −11.5 eV, and can pull its centre too, which comes out at −3.61 eV, so neither is given as a value.", "Within 1.5 eV of the Fermi level the density of states, per eV and atom and averaged over about 0.1 eV, is highest (0.64) at the upper end of that range. Unaveraged, it is under 0.002, as in a gap or a very light band, from about −1.54 to −1.09 eV."]}, "run_times": {"this_property": ["Our DFT code, r²SCAN+rVV10 single point with density of states (6 atoms, 8×8×8 k-mesh, 15×15×15 k-mesh for the density of states): 96 s on 16 vCPUs (Intel Xeon)."]}}